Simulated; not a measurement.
{"formula": "CuPd2Te2", "space_group": "Ibam", "property": "band gap", "method": {"name": "HSE06, without phonons or spin–orbit coupling", "program": "dft", "known_error": "In our tests HSE06 closed several narrow gaps, of up to 0.3 eV, and an optical one of 0.75 eV. A zero can also be false where the real crystal has a lower symmetry."}, "notes": ["The calculation keeps the crystal's symmetry, so it could miss a gap that needs orbitals or charges to order, or atoms to pair."], "values": {"band_gap_eV": 0.0, "band_gap_with_spin_orbit_eV": null}, "structure": {"cell": {"a": 6.406, "b": 11.061, "c": 5.526}, "sites": [["Cu", "4a", 0, 0, 0.25], ["Pd", "8j", 0.1777, 0.3893, 0], ["Te", "8j", 0.2408, 0.6417, 0]], "relaxed_in": "r²SCAN", "starting_structure": "a calculated one from the Alexandria database"}, "ground_state": {"method": "r²SCAN", "program": "dft", "energy_above_hull_meV_per_atom": 87, "band_gap_eV": 0.0, "band_gap_with_spin_orbit_eV": 0.0, "magnetic_order": "none"}, "notes_on_the_results": {"notes": ["HSE06 with spin–orbit coupling wasn't run, since so plain a metal would have no gap with it either.", "The remaining notes are on the crystal's structure and ground state.", "The crystal's relaxation began in space group C2/c with 10 atoms in the primitive cell, and ended within 0.03 Å of the higher symmetry of space group Ibam."]}, "run_times": {"this_property": ["HSE06 single point with band energies (10 atoms, 75 k-points, bands at 10 k-points): 39 s on 16 vCPUs (Intel Xeon).", "HSE06 single point (10 atoms, 75 k-points): 54 s on 16 vCPUs (Intel Xeon).", "Together these used 25 vCPU-minutes."]}}